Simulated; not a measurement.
{"formula": "Na3AlAs2", "space_group": "Ibam", "property": "dielectric response", "method": {"name": "r²SCAN perturbation theory, at 0 K", "program": "dft", "known_error": "In our tests against measurements, in r²SCAN, electronic permittivities of main-group and closed-shell compounds were typically 4% too high (65 crystals), and static ones under 20 were 4% off (85, mostly measured at room temperature)."}, "notes": ["The indices and the reflectance, at normal incidence, hold well below the gap and above the vibrations, and the polarisability is by Clausius and Mossotti's relation. A single permittivity is a mean over directions, and the single index and the reflectance follow from the mean electronic permittivity. The principal indices are listed lowest first, and the birefringence is their spread.", "Tensors have x along a and y in the plane of a and b, and a Born tensor is that of the atom at its site's listed position, with a row for each direction of the field. An element's sites are numbered in the structure's order.", "The listed frequencies are harmonic, at Γ and transverse, with each degenerate set given once. Stability away from Γ wasn't calculated.", "The remaining notes are on the crystal's structure and ground state.", "The gap in r²SCAN is typically 20 to 30% too narrow, by our tests."], "structure": {"cell": {"a": 6.903, "b": 13.597, "c": 6.158}, "sites": [["Na", "4a", 0, 0, 0.25], ["Na", "8j", 0.1899, 0.3114, 0], ["Al", "4b", 0.5, 0, 0.25], ["As", "8j", 0.2018, 0.6037, 0]], "relaxed_in": "r²SCAN", "starting_structure": "a calculated one from the Materials Project"}, "values": {"static_permittivity": 15.1, "electronic_permittivity": 6.42, "ionic_permittivity": 8.7, "refractive_index": 2.53, "principal_refractive_indices": [2.441, 2.465, 2.688], "birefringence": 0.247, "reflectance_below_the_gap": 0.188, "electronic_polarisability_Å3_per_formula_unit": 22.2, "static_permittivity_tensor": [[11.0, 0, 0], [0, 9.92, 0], [0, 0, 24.5]], "electronic_permittivity_tensor": [[6.07, 0, 0], [0, 5.96, 0], [0, 0, 7.23]], "born_charges_e": [{"site": "Na1", "mean": 0.84, "tensor": [[1.37, 0, 0], [0, 0.34, 0], [0, 0, 0.8]]}, {"site": "Na2", "mean": 1.18, "tensor": [[0.92, -0.33, 0], [-0.18, 1.42, 0], [0, 0, 1.2]]}, {"site": "Al", "mean": 1.85, "tensor": [[1.32, 0, 0], [0, 1.15, 0], [0, 0, 3.08]]}, {"site": "As", "mean": -2.52, "tensor": [[-2.27, -0.77, 0], [-0.71, -2.16, 0], [0, 0, -3.14]]}], "infrared_active_frequencies_cm-1": [65, 66, 112, 126, 140, 142, 177, 191, 201, 213, 266, 323, 341], "permittivity_that_each_adds": [0.85, 4.66, 0.23, 0.28, 0.05, 0.2, 0.33, 0.05, 0.41, 0.6, 0.89, 0.1, 0.06], "other_optical_frequencies_cm-1": [72, 88, 88, 91, 100, 109, 117, 136, 138, 147, 155, 166, 174, 180, 207, 210, 239, 258, 265, 358], "highest_polar_longitudinal_frequency_cm-1": 348}, "ground_state": {"method": "r²SCAN", "program": "dft", "energy_above_hull_meV_per_atom": 0, "magnetic_order": "none"}, "notes_on_the_results": {"notes": ["Of the 8.70 that the ions add to the mean permittivity, 4.66 comes from the vibration at 66 cm⁻¹ (kinetic energy 83% Na and 15% As), 0.89 from that at 266 cm⁻¹ (84% Al and 16% As) and 0.85 from that at 65 cm⁻¹ (60% Na and 33% As). The polar vibrations' mean frequency, weighted by what each adds and taken over inverse squares, is 80 cm⁻¹.", "The lowest optical vibration's kinetic energy is 60% Na and 33% As, and the highest one's 91% Al.", "The structure's symmetry forbids piezoelectricity."]}, "run_times": {"this_property": ["r²SCAN DFPT Γ-point phonons, permittivity and Born charges with their ground state (12 atoms, 48 k-points, 192-point k-mesh for the density and further k-points of its own for the field's response): 41 s on 16 vCPUs (AMD EPYC).", "r²SCAN DFPT Γ-point phonons with their ground state (12 atoms, 240 k-points): 5 s on one H100 GPU.", "Together these used 11 vCPU-minutes and 5 s of an H100."]}}